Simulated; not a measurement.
{"formula": "Ca2AuZn4Ga3", "space_group": "P-4m2", "property": "relaxed structure and formation energy", "method": {"name": "r²SCAN", "program": "dft", "known_error": "On alloys and other crystals with few anions or none in our tests, it missed measured formation enthalpies by 0.05 eV per atom and volumes by 1.5% on average. Its competing phases and elements may have used any of our builds. Put on one zero, their energies agreed within 0.13 meV per atom in nine of ten, but about one magnetic run in fifty ended in another state."}, "notes": ["A learned potential took the relaxation's first steps, and DFT finished it. No distortion of lower symmetry was looked for, except any that an order of spins or orbitals brings, so the crystal may be unstable against one.", "The values with spin–orbit coupling rest on a further run, with no atom moved. All the others leave it out.", "The hull is built from a list of measured and predicted phases of these elements, in the same method. Most of those were relaxed by a learned potential and then loosely by DFT, which in a few left the potential's cell as it was.", "In our tests the cohesive energies of 22 transition metals missed by 0.4 eV per atom on average, and a compound carries its elements' errors in proportion.", "The states at the Fermi level are averaged over about 0.1 eV.", "A label such as Zn1 counts that element's sites, in the structure's order.", "The formation energy is relative to fcc Ca, fcc Au, hcp Zn and α-Ga.", "Our list of phases has no other structure of this formula, so none was compared."], "values": {"formation_energy_eV_per_atom": -0.41, "energy_above_hull_meV_per_atom": 49, "cohesive_energy_eV_per_atom": 2.61, "band_gap_eV": 0.0, "states_at_fermi_level_per_eV_per_atom": 0.39, "unenhanced_sommerfeld_coefficient_mJ_per_K2_per_mol_of_atoms": 0.93, "density_g_per_cm3": 6.53, "volume_Å3_per_atom": 19.03, "magnetic_order": "none", "formation_energy_with_spin_orbit_eV_per_atom": -0.415, "band_gap_with_spin_orbit_eV": 0.0, "states_at_fermi_level_with_spin_orbit_per_eV_per_atom": 0.39, "dimensions_of_bonding": 3, "is_polar": false, "nearest_neighbours_Å": {"Zn–Ga": 2.45, "Au–Zn": 2.58, "Ca–Zn": 3.2}, "neighbours": {"Ca": "8 Zn (4 at 3.20 and 4 at 3.42 Å), 6 Ga (4 at 3.22 and 2 at 3.42 Å) and 2 Au at 3.42 Å", "Au": "4 Zn at 2.58 Å, 4 Ga at 2.96 Å and 4 Ca at 3.42 Å [distorted cuboctahedron]", "Zn1 and Zn2": "4 Ga at 2.55 Å, 4 Zn at 2.96 Å and 4 Ca at 3.42 Å [distorted cuboctahedron]", "Zn3": "3 Ga (1 at 2.45 and 2 at 2.58 Å), 2 Au at 2.58 Å and 4 Ca at 3.20 Å", "Ga1": "4 Zn at 2.58 Å, 4 Au at 2.96 Å and 4 Ca at 3.42 Å [distorted cuboctahedron]", "Ga2": "5 Zn (1 at 2.45 and 4 at 2.55 Å) and 4 Ca at 3.22 Å"}, "lowest_mixture_of_other_formulas": [{"formula": "Ca4Zn51", "space_group": "R-3", "share_of_atoms": 0.314, "formation_energy_eV_per_atom": -0.196, "structure_is_from": "the Materials Project"}, {"formula": "CaAuGa", "space_group": "Imm2", "share_of_atoms": 0.3, "formation_energy_eV_per_atom": -0.776, "structure_is_by_analogy": true}, {"formula": "CaZnGa3", "space_group": "I-4m2", "share_of_atoms": 0.229, "formation_energy_eV_per_atom": -0.438, "structure_is_from": "Alexandria"}, {"formula": "CaZn2Ga2", "space_group": "I4/mmm", "share_of_atoms": 0.157, "formation_energy_eV_per_atom": -0.409, "structure_is_from": "Alexandria"}], "energy_above_that_mixture_meV_per_atom": 49}, "structure": {"cell": {"a": 4.192, "c": 10.827}, "sites": [["Ca", "2g", 0, 0.5, 0.2502], ["Au", "1a", 0, 0, 0], ["Zn", "1c", 0.5, 0.5, 0.5], ["Zn", "1d", 0, 0, 0.5], ["Zn", "2g", 0, 0.5, 0.8604], ["Ga", "1b", 0.5, 0.5, 0], ["Ga", "2g", 0, 0.5, 0.6338]], "relaxed_in": "r²SCAN", "before_relaxation": {"source": "a calculated one from the Alexandria database", "space_group": "P-4m2", "cell": {"a": 4.273, "c": 10.819}, "sites": [["Ca", "2g", 0, 0.5, 0.2511], ["Au", "1a", 0, 0, 0], ["Zn", "1c", 0.5, 0.5, 0.5], ["Zn", "1d", 0, 0, 0.5], ["Zn", "2g", 0, 0.5, 0.8604], ["Ga", "1b", 0.5, 0.5, 0], ["Ga", "2g", 0, 0.5, 0.6326]]}}, "notes_on_the_results": {"notes": ["The CaAuGa in the mixture lies 7 meV per atom below a measured form, which is in space group Pnma (COD 1510615).", "No lower state came from starting with parallel spins."]}, "run_times": {"relaxation_and_ground_state": ["The learned potential PET-MAD, first guess at the structure, which DFT may not use (10 atoms): 11 s on 4 vCPUs (AMD EPYC).", "r²SCAN single point, 5 runs (10 atoms): from 11 s (196 k-points, light settings) to 22 s (432 k-points) on 4 vCPUs (AMD EPYC), summing to 86 s.", "r²SCAN relaxation (10 atoms, 196 k-points, 5 steps): 24 s on 4 vCPUs (AMD EPYC).", "r²SCAN relaxation (10 atoms, 432 k-points, 5 steps): 14 s on 16 vCPUs (AMD EPYC).", "r²SCAN single point with band energies (10 atoms, 256 k-points, bands at 115 k-points): 13 s on 16 vCPUs (AMD EPYC).", "r²SCAN single point with density of states (10 atoms, 147 k-points, 1,176-point k-mesh for the density of states): 29 s on 4 vCPUs (AMD EPYC).", "r²SCAN+SOC single point with density of states (10 atoms, 147 k-points, 1,176-point k-mesh for the density of states): 38 s on 16 vCPUs (AMD EPYC).", "Together these used 27 vCPU-minutes."]}}